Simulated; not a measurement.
{"formula": "YCuOS", "space_group": "P4/nmm", "property": "band gap", "method": {"name": "HSE06, without phonons or spin–orbit coupling, but for the values that name the coupling", "program": "dft", "known_error": "In our tests on 80 compounds of Cu or Ag, HSE06 missed the measured gap by 0.35 eV on average, and was usually too narrow."}, "structure": {"origin_choice": 2, "cell": {"a": 3.809, "c": 8.348}, "sites": [["Y", "2c", 0.25, 0.25, 0.3636], ["Cu", "2a", 0.75, 0.25, 0], ["O", "2b", 0.75, 0.25, 0.5], ["S", "2c", 0.25, 0.25, 0.8262]], "relaxed_in": "r²SCAN", "starting_structure": "a calculated one from the Open Quantum Materials Database"}, "values": {"band_gap_eV": 2.72, "gap_type": "direct", "valence_top_at": "Γ", "conduction_bottom_at": "Γ", "least_direct_gap_eV": 2.72, "band_gap_with_spin_orbit_eV": 2.71}, "ground_state": {"method": "r²SCAN", "program": "dft", "energy_above_hull_meV_per_atom": 36, "band_gap_eV": 1.95, "magnetic_order": "none"}, "notes_on_the_results": {"notes": ["The gap with spin–orbit coupling is HSE06's, less the 0.01 eV that the coupling takes from the gap in r²SCAN on this structure."]}, "run_times": {"this_property": ["HSE06 single point (8 atoms, 72 k-points): 12 s on 16 vCPUs (AMD EPYC).", "r²SCAN+SOC single point with band energies (8 atoms, 72 k-points, with a search for the band edges over many further k-points): 12 s on 16 vCPUs (AMD EPYC).", "Together these used 6.4 vCPU-minutes.", "Of these, the runs added for a study of the band edges with spin–orbit coupling (methods run: r²SCAN+SOC) used 3.2 vCPU-minutes.", "A calculation may also rest on runs that weren't added for it."]}}